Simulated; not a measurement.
{"formula": "TlAl(SO4)2", "space_group": "P-3m1", "property": "infrared spectrum", "method": {"name": "r²SCAN, from the harmonic vibrations at Γ and the Born charges", "program": "dft", "known_error": "In our tests of r²SCAN on 200 measured infrared and Raman lines of 41 crystals, half of the frequencies were within 1.6% and nine in ten within 7%, soft ones worst, but no intensity was compared with a measurement."}, "notes": ["By symmetry, the optical modes are 4A1g + 5Eg, seen in Raman spectra alone; 5A2u + 6Eu, seen in infrared spectra alone; and A1u + A2g, seen in neither.", "Only a few kinds of bond are examined in naming a mode's motion, so it may also stretch others.", "The lines are at their harmonic, transverse frequencies, and a negative one is imaginary. Stability away from Γ wasn't calculated. Intensities are areas, averaged over directions and for a mole of the formula as it's written. A relative one has the largest as 100, and is null where symmetry forbids the line. Brackets give the direction of the field that is absorbed. Only the main shares of the kinetic energy are given.", "The values leave out spin–orbit coupling.", "The remaining notes are on the crystal's structure and ground state.", "The gap in r²SCAN is typically 20 to 30% too narrow, by our tests.", "With spin–orbit coupling a gap in r²SCAN is usually too narrow, so it needn't be nearer the real one than the gap without."], "caution": "Some of these results are doubtful; see the notes after them.", "structure": {"cell": {"a": 4.992, "c": 8.017}, "sites": [["Tl", "1a", 0, 0, 0], ["Al", "1b", 0, 0, 0.5], ["S", "2d", "1/3", "2/3", 0.2977], ["O", "2d", "1/3", "2/3", 0.1168], ["O", "6i", 0.1727, 0.8273, 0.3596]], "relaxed_in": "r²SCAN", "starting_structure": "a calculated one from the Materials Cloud three-dimensional crystals database, as copied in the data set Massive Atomic Diversity"}, "values": {"infrared_active_lines": 11, "strongest_line_cm-1": null, "as_calculated_for_the_unstable_structure": {"strongest_line_cm-1": 1150, "its_intensity_km_per_mol": 4273, "total_intensity_km_per_mol": 9154, "highest_polar_longitudinal_frequency_cm-1": 1293, "lines": [{"frequency_cm-1": -140, "symmetry": "A2g", "relative_intensity": null, "raman_active": false, "kinetic_energy": "O 100%", "motion": "turns SO₄ groups"}, {"frequency_cm-1": -99, "symmetry": "Eg", "relative_intensity": null, "raman_active": true, "kinetic_energy": "O 95%", "motion": "turns SO₄ groups"}, {"frequency_cm-1": 41, "symmetry": "Eu (⊥ c)", "relative_intensity": 1, "raman_active": false, "kinetic_energy": "Tl 52%, O 28%"}, {"frequency_cm-1": 64, "symmetry": "A2u (∥ c)", "relative_intensity": 1, "raman_active": false, "kinetic_energy": "Tl 52%, O 31%"}, {"frequency_cm-1": 114, "symmetry": "A1u", "relative_intensity": null, "raman_active": false, "kinetic_energy": "O 100%", "motion": "turns SO₄ groups"}, {"frequency_cm-1": 171, "symmetry": "Eu (⊥ c)", "relative_intensity": 0, "raman_active": false, "kinetic_energy": "O 99%", "motion": "turns SO₄ groups"}, {"frequency_cm-1": 182, "symmetry": "Eg", "relative_intensity": null, "raman_active": true, "kinetic_energy": "O 78%, S 22%", "motion": "shifts SO₄ groups"}, {"frequency_cm-1": 257, "symmetry": "A1g", "relative_intensity": null, "raman_active": true, "kinetic_energy": "O 62%, S 38%", "motion": "shifts SO₄ groups"}, {"frequency_cm-1": 351, "symmetry": "Eu (⊥ c)", "relative_intensity": 45, "raman_active": false, "kinetic_energy": "Al 72%, O 28%"}, {"frequency_cm-1": 417, "symmetry": "Eu (⊥ c)", "relative_intensity": 1, "raman_active": false, "kinetic_energy": "O 98%", "motion": "bends SO₄ groups"}, {"frequency_cm-1": 456, "symmetry": "Eg", "relative_intensity": null, "raman_active": true, "kinetic_energy": "O 100%", "motion": "bends SO₄ groups"}, {"frequency_cm-1": 468, "symmetry": "A2u (∥ c)", "relative_intensity": 17, "raman_active": false, "kinetic_energy": "Al 84%", "motion": "stretches Al–O"}, {"frequency_cm-1": 570, "symmetry": "A2u (∥ c)", "relative_intensity": 3, "raman_active": false, "kinetic_energy": "O 70%, S 27%", "motion": "bends SO₄ groups"}, {"frequency_cm-1": 596, "symmetry": "A1g", "relative_intensity": null, "raman_active": true, "kinetic_energy": "O 82%, S 18%", "motion": "bends SO₄ groups"}, {"frequency_cm-1": 626, "symmetry": "Eg", "relative_intensity": null, "raman_active": true, "kinetic_energy": "O 66%, S 34%", "motion": "bends SO₄ groups"}, {"frequency_cm-1": 662, "symmetry": "Eu (⊥ c)", "relative_intensity": 0, "raman_active": false, "kinetic_energy": "O 54%, S 32%", "motion": "bends SO₄ groups"}, {"frequency_cm-1": 1101, "symmetry": "Eg", "relative_intensity": null, "raman_active": true, "kinetic_energy": "O 61%, S 39%", "motion": "stretches S–O antisymmetrically"}, {"frequency_cm-1": 1116, "symmetry": "A2u (∥ c)", "relative_intensity": 2, "raman_active": false, "kinetic_energy": "O 97%", "motion": "stretches S–O symmetrically"}, {"frequency_cm-1": 1119, "symmetry": "A1g", "relative_intensity": null, "raman_active": true, "kinetic_energy": "O 98%", "motion": "stretches S–O symmetrically"}, {"frequency_cm-1": 1150, "symmetry": "Eu (⊥ c)", "relative_intensity": 100, "raman_active": false, "kinetic_energy": "O 62%, S 38%", "motion": "stretches S–O antisymmetrically"}, {"frequency_cm-1": 1201, "symmetry": "A2u (∥ c)", "relative_intensity": 43, "raman_active": false, "kinetic_energy": "O 57%, S 43%", "motion": "stretches S–O antisymmetrically"}, {"frequency_cm-1": 1298, "symmetry": "A1g", "relative_intensity": null, "raman_active": true, "kinetic_energy": "O 58%, S 42%", "motion": "stretches S–O antisymmetrically"}]}}, "ground_state": {"method": "r²SCAN", "program": "dft", "energy_above_hull_meV_per_atom": 36, "magnetic_order": "none"}, "notes_on_the_results": {"notes": ["No line or strength counts as a value, since the structure is unstable.", "The Born charges, as means over directions and each element's atoms, are 1.68 for Tl, 3.79 for Al, 3.78 for S and −1.63 for O. A line's dipole needn't follow from the mean Born charges, since their principal values run from −3.03 to −0.90 for O.", "An imaginary frequency means that in r²SCAN the crystal would distort along that vibration. Moving the atoms along the vibration at 140i cm⁻¹ would lower the space group to P-3.", "The remaining notes are on the crystal's structure and ground state.", "The crystal lies 36 meV per atom above another structure of this formula, one built by analogy with a form of RbAlS₂O₈, in space group P-3."]}, "run_times": {"this_property": ["r²SCAN DFPT Γ-point phonons, permittivity and Born charges with their ground state (12 atoms, 75 k-points, further k-points of its own for the field's response): 18 s on 16 vCPUs (AMD EPYC)."]}}